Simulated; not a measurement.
{"formula": "C8H12Br2Se", "space_group": "C2/c", "property": "band gap under pressure", "method": {"name": "r²SCAN+rVV10, from cells of slightly less and more volume with the shape and atoms relaxed, at 0 K", "program": "dft", "known_error": "In our tests of r²SCAN on nine mostly stiff crystals without moments, the gap's dE/d ln V was on average 1.0 eV from the measured one and its dE/dP 7 meV per GPa, though a soft crystal's error per GPa can be many times that."}, "notes": ["Its molecules, chains or layers are only weakly bound to one another, so the modulus, and any slope per GPa, is rough.", "The remaining notes are on the crystal's structure and ground state.", "In a crystal of molecules, the gap in r²SCAN+rVV10 was typically 35 to 45% narrower than by G₀W₀ in our tests."], "structure": {"cell": {"a": 12.643, "b": 10.085, "c": 7.565, "beta": 96.05}, "sites": [["C", "8f", 0.0218, 0.2236, 0.0132], ["C", "8f", 0.075, 0.1507, 0.4265], ["C", "8f", 0.0887, 0.3043, 0.1532], ["C", "8f", 0.1427, 0.2347, 0.3152], ["H", "8f", 0.0054, 0.2917, 0.5943], ["H", "8f", 0.05, 0.0611, 0.3531], ["H", "8f", 0.0734, 0.1508, 0.9573], ["H", "8f", 0.125, 0.1172, 0.5448], ["H", "8f", 0.1478, 0.3607, 0.0897], ["H", "8f", 0.1897, 0.3068, 0.3969], ["Se", "4e", 0, 0.4425, 0.25], ["Br", "8f", 0.2427, 0.3854, 0.7649]], "relaxed_in": "r²SCAN+rVV10", "starting_structure": "a measured one from the Crystallography Open Database"}, "values": {"gap_slope_with_pressure_meV_per_GPa": -130, "gap_slope_with_log_volume_eV": 1.65, "least_direct_gap_slope_with_log_volume_eV": 1.64, "hydrostatic_bulk_modulus_GPa": 12.7}, "ground_state": {"method": "r²SCAN+rVV10", "program": "dft", "energy_above_hull_meV_per_atom": 82, "band_gap_eV": 2.72, "magnetic_order": "none"}, "notes_on_the_results": {"notes": ["With 2% less and more volume (steps of 0.02 in ln V), and the shape and atoms relaxed, the pressure changes by +0.28 and −0.23 GPa, which is a bulk modulus of 12.7 GPa. Each 1% of volume changes a by 0.21%, b by 0.27% and c by 0.52%, and the angles too.", "The r²SCAN+rVV10 gap changes by −33 meV when squeezed and by +33 meV when stretched, so dE/d ln V is 1.65 eV and dE/dP is −129.7 meV per GPa.", "The gap stays direct, so the least direct gap has nearly the same slope."]}, "run_times": {"this_property": ["r²SCAN+rVV10 relaxation in a fixed cell, 9 runs (46 atoms, 80 k-points): from 14 s (2 steps) to 52 s (6 steps) on 16 vCPUs, summing to 4.6 min.", "r²SCAN+rVV10 single point with band energies, 3 runs (46 atoms, 24 k-points, bands at 30 k-points): 9 to 15 s each on 16 vCPUs, summing to 36 s.", "Together these used 83 vCPU-minutes."]}}